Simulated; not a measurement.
{"formula": "TiNb2Ir3", "space_group": "Cmmm", "property": "Bader charges", "method": {"name": "r²SCAN, with Bader's analysis of the density", "program": "our DFT code", "known_error": "In our tests on over 100 crystals, our DFT code's and VASP's mean charges of an element differed by 0.01 e in the median, and by about 0.3 e at most, in perchlorates, where our DFT code's match a calculation with all the electrons."}, "notes": ["Sites are numbered by element in the order of the structure's list, and are given only where an element's atoms differ by 0.05 e or more.", "A Bader charge is not an oxidation state: in a salt it's usually smaller, and in an alloy it also counts how the atoms share the space.", "Our own script averages the atoms' charges, and gives any maximum of the density on a bond between two like atoms of a non-metal or metalloid to those atoms.", "Electrons between the atoms, as in an electride, count as an atom's unless the density has a maximum there.", "The values leave out spin–orbit coupling."], "structure": {"cell": {"a": 4.092, "b": 12.277, "c": 7.437}, "sites": [["Ti", "4i", 0, 0.331, 0], ["Nb", "2a", 0, 0, 0], ["Nb", "2d", 0, 0, 0.5], ["Nb", "4j", 0, 0.3337, 0.5], ["Ir", "4l", 0, 0.5, 0.2371], ["Ir", "8n", 0, 0.1673, 0.2348]], "relaxed_in": "r²SCAN", "starting_structure": "a calculated one from the Alexandria database"}, "values": {"mean_charges_e": {"Ti": 1.52, "Nb": 1.26, "Ir": -1.35}, "charges_of_unlike_sites_e": {"Nb1": 1.39, "Nb2": 1.22, "Nb3": 1.22}, "mean_basin_volumes_Å3": {"Ti": 8.8, "Nb": 12.8, "Ir": 19.7}}, "ground_state": {"method": "r²SCAN", "program": "our DFT code", "energy_above_hull_meV_per_atom": 41, "magnetic_order": "none"}, "run_times": {"this_property": ["Our DFT code, r²SCAN single point with Bader charges (12 atoms, 480 k-points): 48 s on 4 vCPUs (AMD EPYC)."]}}